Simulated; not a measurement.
{"formula": "Ba2Sr3Al5Sn", "space_group": "P-6m2", "property": "Mössbauer parameters", "of": {"nucleus": "119Sn"}, "method": {"name": "r²SCAN", "program": "dft", "known_error": "In our tests its isomer shifts missed 27 measured ones by 0.12 mm/s on average, and its splittings were typically a quarter off, and too large for tin(II)."}, "notes": ["The parameters are for atoms at rest. Velocities are for the γ ray of 23.87 keV. The splitting has the sign of eQVzz, for the excited level's tabulated quadrupole moment Q of −132 mb (Stone, IAEA, INDC(NDS)-0833, 2021).", "The isomer shift is against CaSnO₃ or SnO₂, from the density at the nucleus by a straight line that is fitted to the measured shifts of 27 sites. How well it ranks similar crystals hasn't been tested.", "Spin–orbit coupling is left out, which can move the gradients at and beside Sn. In our tests it moved some heavy elements' by next to nothing, and Bi's in Bi₂Se₃ by over half."], "caution": "The crystal's structure or ground state is in some doubt; see the notes after the results.", "values": {"sites": {"Sn": {"isomer_shift_mm_per_s": 1.96, "quadrupole_splitting_mm_per_s": 0.19, "Vzz_1e21_V_per_m2": -2.33, "asymmetry": 0, "Vzz_axis": "along c (towards a neighbouring Ba)"}}}, "structure": {"cell": {"a": 5.935, "c": 10.969}, "sites": [["Ba", "2g", 0, 0, 0.3258], ["Sr", "1c", "1/3", "2/3", 0], ["Sr", "2i", "2/3", "1/3", 0.1959], ["Al", "2h", "1/3", "2/3", 0.3137], ["Al", "3k", 0.5078, 0.4922, 0.5], ["Sn", "1a", 0, 0, 0]], "relaxed_in": "r²SCAN", "starting_structure": "a calculated one from the Open Quantum Materials Database"}, "ground_state": {"method": "r²SCAN", "program": "dft", "energy_above_hull_meV_per_atom": 35, "magnetic_order": "none"}, "notes_on_the_results": {"notes": ["At Sn, a coarser mesh of k-points changes the quadrupole splitting by 0.04 mm/s.", "By Löwdin's projections, Sn's valence shell holds 1.38 s and 3.16 p electrons, of which the p orbital along the axis of Vzz holds 1.01 electrons, and the two across it 1.07 each on average. These counts move charge from anions to cations, so they compare only between sites with like neighbours, and to about 0.03 electron. In our tests an imbalance of under 0.2 electron followed the gradient poorly. In a few test crystals an s electron was worth about +3.6 mm/s of shift, and a p electron −0.4.", "The remaining notes are on the crystal's structure and ground state.", "The crystal lies 35 meV per atom above another structure of this formula, one from OQMD in space group P-6m2 too but with its atoms arranged differently."]}, "run_times": {"this_property": ["r²SCAN single point with electric field gradients (11 atoms, 726 k-points): 10 s on 16 vCPUs (AMD EPYC).", "r²SCAN single point with electric field gradients (11 atoms, 405 k-points): 42 s on 4 vCPUs (Intel Xeon).", "r²SCAN single point (11 atoms, 405 k-points): 47 s on 4 vCPUs (Intel Xeon).", "Together these used 8.6 vCPU-minutes."]}}